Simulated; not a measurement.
{"formula": "ZrO2", "space_group": "Pca2_1", "property": "point defect", "of": {"defect": "Zr vacancy"}, "method": {"name": "HSE06 supercell at one k-point, with the atoms relaxed from where r²SCAN left them after a search in PBEsol, and corrected for its size, with r²SCAN's changes of energy in a larger supercell of 192 atoms", "program": "VASP 6.6.1, with our DFT code for the band gap and the permittivities, and pydefect 0.10.1 for the correction", "known_error": "This sort of defect wasn't checked systematically, but donors' levels deeper than 0.1 eV were 0.3 eV from measured ones on average, and anion vacancies' 0.5 eV; those tests had no larger supercell and no relaxation in the hybrid."}, "notes": ["Charges from +2 to −4 were calculated, in a supercell of 96 atoms whose images lie 10.6 Å apart. There, at one mean-value k-point, away from Γ, VASP relaxed 79 defect structures with PBEsol, and then, with r²SCAN, the best at each charge that the defect held. A relaxation stops, often at its first step in the second functional, once it is predicted to gain under 4 meV more in the first or 8 meV in the second, and that gain is counted. One that runs out of steps may have up to 50 meV left. The size correction (after Kumagai and Oba) uses a static permittivity of 22 to 28 by axis.", "At a charge of −2 or above, the vacancy's holes can bond the anions around it in many ways. So further starting structures brought those anions together, or moved one towards the empty site. The most promising new structures, if any, were also relaxed in r²SCAN, and count where it finds them clearly lower. A still lower one isn't ruled out.", "Only the nearest neighbours are listed, so longer bonds may be left out.", "The remaining notes are on the crystal's structure and ground state.", "The gap in r²SCAN is typically 20 to 30% too narrow, by our tests."], "caution": "Some of these results are doubtful; see the notes after them.", "structure": {"cell": {"a": 5.287, "b": 5.073, "c": 5.098}, "sites": [["Zr", "4a", 0.0306, 0.2336, 0], ["O", "4a", 0.1342, 0.4323, 0.3582], ["O", "4a", 0.2294, 0.9637, 0.7512]], "relaxed_in": "r²SCAN", "starting_structure": "a calculated one from the Materials Project"}, "values": {"host_band_gap_eV": 5.51, "stable_charges": [2, 1, 0, -1, -2, -4], "transition_levels": [{"charges": "+2/+1", "above_valence_band_eV": 0.57, "below_conduction_band_eV": 4.93}, {"charges": "+1/0", "above_valence_band_eV": 1.38, "below_conduction_band_eV": 4.13}, {"charges": "0/-1", "above_valence_band_eV": 1.55, "below_conduction_band_eV": 3.96}, {"charges": "-1/-2", "above_valence_band_eV": 1.83, "below_conduction_band_eV": 3.67}, {"charges": "-2/-4", "above_valence_band_eV": 1.91, "below_conduction_band_eV": 3.59}]}, "ground_state": {"method": "r²SCAN", "program": "our DFT code", "energy_above_hull_meV_per_atom": 17, "magnetic_order": "none"}, "notes_on_the_results": {"notes": ["VASP then relaxed the perfect cell and eight of the defect's structures in HSE06, on the same lattice. The perfect cell's atoms moved by up to 0.02 Å, which gained 0.04 eV, and the defect's structures were given the same moves beforehand. The valence-band top is the perfect cell's highest level, moved by r²SCAN's step from its k-point to the true top. The gap of 5.51 eV is HSE06's by our DFT code on r²SCAN's structure, plus the 0.01 eV by which relaxing widened it at the cell's k-point.", "With r²SCAN, VASP also relaxed the states that are stable or nearly so in a larger supercell, of 192 atoms whose images lie 14.4 Å apart, and corrected them likewise. That changed their energies by +0.04 eV at +2, +0.05 eV at +1, −0.01 eV at 0, +0.02 eV at −1, +0.04 eV at −2, +0.02 eV at −3 and +0.10 eV at −4. HSE06 wasn't run in that cell, and its energies at those charges are given the same changes.", "As the Fermi level rises through the gap, the defect's charge goes from +2 to +1, then 0, then −1, then −2, then −4. (+2/+1) lies 0.57 eV above the valence-band top and 4.93 eV below the conduction-band bottom. (+1/0) lies 1.38 eV above the valence-band top and 4.13 eV below the conduction-band bottom. (0/−1) lies 1.55 eV above the valence-band top and 3.96 eV below the conduction-band bottom. (−1/−2) lies 1.83 eV above the valence-band top and 3.67 eV below the conduction-band bottom. (−2/−4) lies 1.91 eV above the valence-band top and 3.59 eV below the conduction-band bottom. It takes more than one electron at once (negative U), and there the charge −3 lies 0.19 eV higher.", "Counting from the valence-band top, the study from r²SCAN's energies, in HSE06's gap of 5.50 eV on r²SCAN's structure, has (+2/+1) at 0.29 eV; (+1/−1) at 1.37 eV; (−1/−2) at 1.77 eV; (−2/−4) at 1.82 eV.", "At a charge of −4, its 7 nearest O (at first 2.04 to 2.29 Å away) move by 0.2 to 0.4 Å outwards. At a charge of −2, one O atom nearby moves 1.0 Å, and then has 1 O at 1.46 Å, while one other O atom moves 0.6 Å away from the site. At a charge of −1, with one unpaired electron and 93% of the atoms' spin on two O, one O atom nearby moves 1.1 Å, and then has 1 O at 1.33 Å, while one other O atom moves 0.6 Å away from the site. At a charge of 0, one O atom nearby moves 2.0 Å, into the empty site, and then has 2 O at 1.43 Å. At a charge of +1, with one unpaired electron and 85% of the atoms' spin on two O, one O atom nearby moves 1.9 Å, into the empty site, and then has 2 O at 1.30 to 1.38 Å.", "The defect's own relaxation in HSE06 gained 0.13 eV at +2, 0.07 eV at +1, 0.06 eV at 0, 0.06 eV at −1, 0.05 eV at −2, 0.03 eV at −3 and 0.02 eV at −4.", "The following capture's numbers are only for information, and aren't settled, since one of its two states isn't counted as stable. At a charge of −2 the defect can capture an electron from the conduction-band bottom, which frees 3.41 eV. The atoms then move, by 5.6 amu^½ Å in mass-weighted distance, and give 3.78 eV to phonons, which is more than that, so it gives off no light. Of that relaxation, 0.27 eV is the correction for the cell's size, mostly for the ions' polarisation beyond it. The motion and its forces are only those within the cell. By the forces that set off that motion, the phonons' mean energy is 27 meV, and so the Huang–Rhys factor is 140. The two states' parabolas cross 0.01 eV up, which is the classical barrier to capture without light. Any error in HSE06's gap passes into these energies. This capture is at the level (−2/−3), 2.10 eV above the valence-band top and 3.41 eV below the conduction-band bottom. That isn't among the levels above, since the state at a charge of −3 misses being stable by 0.19 eV where it comes nearest. In that state, with one unpaired electron and 75% of the atoms' spin on one O, its 7 nearest O (at first 2.04 to 2.29 Å away) move by 0.1 to 0.4 Å outwards.", "The charge 0 is stable by only 0.09 eV, which is within this method's error, so it may not be stable at all. In the study in r²SCAN, the last hole at a charge of +2 is bound hardly more deeply, if at all, than one that traps itself in the perfect crystal, which gains 0.52 eV with its self-interaction avoided. So it may belong or pass to the host, and that charge may not be stable. HSE06 often makes so wide a gap too narrow, by a few tenths of an eV or, in the widest, by over 2 eV, so levels may lie further from one edge or both than is given, and one just inside the true gap may be missed.", "The remaining notes are on the crystal's structure and ground state.", "The crystal lies 17 meV per atom above another structure of this formula, a measured one (COD 2300296) in space group P2_1/c."]}, "run_times": {"this_property": ["Our DFT code, r²SCAN single point (12 atoms, 72 k-points): 4 s on 4 vCPUs (AMD EPYC).", "Our DFT code, HSE06 single point with band energies (12 atoms, 36 k-points, bands at 8 k-points): 55 s on 16 vCPUs (Intel Xeon).", "Our DFT code, r²SCAN single point with band energies (12 atoms, 128 k-points, bands at 4 k-points): 6 s on 4 vCPUs (AMD EPYC).", "Our DFT code, r²SCAN DFPT Γ-point phonons, permittivity and Born charges with their ground state (12 atoms, 72 k-points, further k-points of its own for the field's response): 13 s on 16 vCPUs (AMD EPYC).", "pydefect, finite-size charge corrections, 92 runs: 2 to 9 s each on 4 vCPUs, summing to 4.0 min.", "Its runs, timed or not, include those on the perfect crystal, and the semilocal search for the defect's structures."]}}